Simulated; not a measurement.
{"formula": "Fr2NiF4", "space_group": "I4/mmm", "property": "band gap", "method": {"name": "HSE06, without phonons or spin–orbit coupling, but for the values that name the coupling", "program": "dft", "known_error": "In our tests on 44 magnetic insulators of 3d metals, HSE06 missed the measured gap, mostly an edge of absorption, by 0.7 eV on average, and was usually too wide."}, "notes": ["Whether the gap is direct is judged in the zone of the magnetic cell, which is twice as large as the crystal's primitive cell and folds its bands.", "Excitations within a partly filled d shell can absorb light far below this gap.", "That is with the moments along c, and is only an estimate, since a magnet's band edges may be other states in the two methods.", "The remaining notes are on the crystal's structure and ground state.", "Nearly all the compounds of Fr from which the hull is built are copies of like elements' compounds, so a missing competing phase is likelier than usual.", "r²SCAN+U can choose the wrong magnetic order, or give one to a crystal that really has none."], "structure": {"cell": {"a": 4.257, "c": 15.151}, "sites": [["Fr", "4e", 0, 0, 0.3519], ["Ni", "2a", 0, 0, 0], ["F", "4c", 0, 0.5, 0], ["F", "4e", 0, 0, 0.1298]], "relaxed_in": "r²SCAN+U (U = 2.4 eV on Ni)", "starting_structure": "a guess, made by putting other elements into another crystal's structure, with its cell estimated from like compounds, by learned potentials and a fit to DFT's volumes"}, "values": {"band_gap_eV": 5.97, "gap_type": "indirect", "least_direct_gap_eV": 6.05, "band_gap_with_spin_orbit_eV": 5.89, "sizes_of_the_largest_moments_within_atomic_spheres_μB": {"Ni": 1.74}}, "ground_state": {"method": "r²SCAN+U", "program": "dft", "energy_above_hull_meV_per_atom": 9, "band_gap_eV": 4.81, "band_gap_with_spin_orbit_eV": 4.73, "magnetic_order": "antiferromagnetic"}, "notes_on_the_results": {"notes": ["The gap with spin–orbit coupling is HSE06's, less the 0.08 eV that the coupling takes from the gap in r²SCAN+U on this structure."]}, "run_times": {"this_property": ["HSE06 single point with band energies (14 atoms, 3×3×3 k-mesh, bands at 6 k-points, spin-polarised): 38 s on 32 vCPUs (Intel Xeon)."]}}